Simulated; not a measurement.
{"formula": "Cs2TaSBr5", "space_group": "I4mm", "property": "band gap under pressure", "method": {"name": "r²SCAN+rVV10, from cells of slightly less and more volume with the shape and atoms relaxed, at 0 K", "program": "dft", "known_error": "In our tests of r²SCAN on nine mostly stiff crystals without moments, the gap's dE/d ln V was on average 1.0 eV from the measured one and its dE/dP 7 meV per GPa, though a soft crystal's error per GPa can be many times that."}, "notes": ["The slopes leave out spin–orbit coupling, which can change them.", "The remaining notes are on the crystal's structure and ground state.", "The gap of a halide in r²SCAN+rVV10 is typically 25 to 35% too narrow, by our tests."], "values": {"gap_slope_with_pressure_meV_per_GPa": -77.8, "gap_slope_with_log_volume_eV": 1.21, "least_direct_gap_slope_with_log_volume_eV": 1.23, "hydrostatic_bulk_modulus_GPa": 15.5}, "structure": {"cell": {"a": 7.419, "c": 10.867}, "sites": [["Cs", "4b", 0, 0.5, 0], ["Ta", "2a", 0, 0, 0.2256], ["S", "2a", 0, 0, 0.0237], ["Br", "2a", 0, 0, 0.4817], ["Br", "8c", 0.243, 0.243, 0.2513]], "relaxed_in": "r²SCAN+rVV10", "starting_structure": "a guess, made by putting other elements into another crystal's structure, and relaxing or resizing it with learned potentials"}, "ground_state": {"method": "r²SCAN+rVV10", "program": "dft", "energy_above_hull_meV_per_atom": 0, "band_gap_eV": 2.06, "band_gap_with_spin_orbit_eV": 1.97, "magnetic_order": "none"}, "notes_on_the_results": {"notes": ["With 2% less and more volume (steps of 0.02 in ln V), and the shape and atoms relaxed, the pressure changes by +0.33 and −0.29 GPa, which is a bulk modulus of 15.5 GPa. Each 1% of volume changes a by 0.29% and c by 0.41%.", "The r²SCAN+rVV10 gap changes by −25 meV when squeezed and by +24 meV when stretched, so dE/d ln V is 1.21 eV and dE/dP is −77.8 meV per GPa.", "The least direct gap changes by −25 meV when squeezed and by +24 meV when stretched, so its dE/d ln V is 1.23 eV and its dE/dP is −79.6 meV per GPa."]}, "run_times": {"this_property": ["r²SCAN+rVV10 relaxation in a fixed cell, 7 runs (9 atoms, 5×5×5 k-mesh): from 5 s (3 steps) to 20 s (6 steps) on 16 vCPUs, summing to 82 s.", "r²SCAN+rVV10 single point with band energies, 3 runs (9 atoms, 3×3×3 k-mesh, bands at 33 k-points): 23 s each on 4 vCPUs (Intel Xeon), summing to 69 s.", "Together these used 26 vCPU-minutes."]}}